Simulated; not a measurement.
{"formula": "GeO2", "space_group": "P4_12_12", "property": "point defect", "of": {"defect": "O vacancy"}, "method": {"name": "DD-RSH-CAM supercell at one k-point, with the atoms held where r²SCAN left them after a search in PBEsol, and corrected for its size", "program": "VASP 6.6.1, with our DFT code for the band gap and the permittivities, and pydefect 0.10.1 for the correction", "known_error": "Seven anion vacancies' levels were 0.2 eV from measured ones on average."}, "notes": ["Charges from +2 to −2 were calculated, in a supercell of 48 atoms whose images lie 10.0 Å apart. There, at one mean-value k-point, away from Γ, VASP relaxed 14 defect structures with PBEsol, and then, with r²SCAN, the best at each charge that the defect held. A relaxation stops, often at its first step in the second functional, once it is predicted to gain under 4 meV more in the first or 8 meV in the second, and that gain is counted. One that runs out of steps may have up to 50 meV left. The size correction (after Kumagai and Oba) uses a static permittivity of 4.7 to 5.7 by axis.", "Only the nearest neighbours are listed, so longer bonds may be left out.", "In our tests on nine oxides of Zn, Cd or main-group metals, DD-RSH-CAM's gap was always wider than the measured one, by 0.7 eV on average. So this gap may be too wide, and levels may lie nearer one edge or both than is given.", "The remaining notes are on the crystal's structure and ground state.", "The gap in r²SCAN is typically 20 to 30% too narrow, by our tests."], "caution": "Some of these results are doubtful; see the notes after them.", "structure": {"cell": {"a": 4.98, "c": 7.11}, "sites": [["Ge", "4a", 0.1742, 0.1742, 0], ["O", "8b", 0.1671, 0.7742, 0.4573]], "relaxed_in": "r²SCAN", "starting_structure": "a calculated one from the Materials Project"}, "values": {"host_band_gap_eV": 8.18, "stable_charges": [2, 0, -1], "transition_levels": [{"charges": "+2/0", "above_valence_band_eV": 3.55, "below_conduction_band_eV": 4.63}, {"charges": "0/-1", "above_valence_band_eV": 7.96, "below_conduction_band_eV": 0.23}]}, "ground_state": {"method": "r²SCAN", "program": "our DFT code", "energy_above_hull_meV_per_atom": 72, "magnetic_order": "none"}, "notes_on_the_results": {"notes": ["VASP then ran DD-RSH-CAM on five of the defect's structures and on the perfect cell, with the atoms held. Those are the states that were stable in r²SCAN or might become so, and the hybrid hasn't tested any other charge. The valence-band top is the perfect cell's highest level, moved by r²SCAN's step from its k-point to the true top, and the gap of 8.2 eV is DD-RSH-CAM's by our DFT code. DD-RSH-CAM's share of exact exchange falls from 100% at short range to 36% at long range, which is the inverse of the crystal's electronic permittivity, and is half way between at 0.4 Å.", "As the Fermi level rises through the gap, the defect's charge goes from +2 to 0, then −1. (+2/0) lies 3.55 eV above the valence-band top and 4.63 eV below the conduction-band bottom. It takes more than one electron at once (negative U), and there the charge +1 lies 0.30 eV higher. (0/−1) lies 7.96 eV above the valence-band top and 0.23 eV below the conduction-band bottom.", "Counting from the valence-band top, the study from r²SCAN's energies, in HSE06's gap of 5.4 eV, has (+2/0) at 1.78 eV; (0/−1) at 5.36 eV. That puts (+2/0) 3.67 eV and (0/−1) 0.09 eV below HSE06's conduction-band bottom.", "At a charge of +2, one Ge atom nearby moves 1.1 Å away from the site, and then has 4 O at 1.73 to 1.95 Å, while one other Ge atom moves 0.6 Å away from the site. At a charge of 0, its 2 nearest Ge (at first 1.75 Å away) move about 0.25 Å inwards. At a charge of −1, with one unpaired electron and 54% of the atoms' spin on two Ge, its 2 nearest Ge (at first 1.75 Å away) move about 0.2 Å inwards.", "At a charge of +1, DD-RSH-CAM leaves a force of 1.4 eV/Å, net of any in the perfect cell, on an atom of a localised state that misses being stable by 0.30 eV, so that state might gain up to some tenths of an eV by relaxing.", "The remaining notes are on the crystal's structure and ground state.", "The crystal lies 72 meV per atom above another structure of this formula, one from the Materials Project in space group P4_2/mnm."]}, "run_times": {"this_property": ["Our DFT code, r²SCAN DFPT permittivity and Born charges with their ground state (12 atoms, 64 k-points, further k-points of its own for the field's response): 9 s on 16 vCPUs (AMD EPYC).", "Our DFT code, RPA@r²SCAN dielectric matrix at one q-point with its ground state (12 atoms, 4 k-points, 736 empty bands, 150 eV screening cutoff): 12 s on 16 vCPUs (AMD EPYC).", "Our DFT code, DD-RSH-CAM single point (12 atoms, 32 k-points): 21 s on 16 vCPUs (AMD EPYC).", "Our DFT code, r²SCAN single point (12 atoms, 64 k-points): 4 s on 4 vCPUs (AMD EPYC 9R45).", "Our DFT code, HSE06 single point (12 atoms, 32 k-points): 11 s on 16 vCPUs (AMD EPYC).", "Our DFT code, r²SCAN single point with band energies (12 atoms, 108 k-points, bands at 4 k-points): 6 s on 4 vCPUs (Intel Xeon 6975P-C).", "Our DFT code, r²SCAN DFPT Γ-point phonons, permittivity and Born charges with their ground state (12 atoms, 64 k-points, further k-points of its own for the field's response): 24 s on 16 vCPUs (AMD EPYC).", "pydefect, finite-size charge corrections, 18 runs: 2 to 3 s each on 4 vCPUs, summing to 41 s.", "Its runs, timed or not, include those on the perfect crystal, and the semilocal search for the defect's structures."]}}